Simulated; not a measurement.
{"formula": "C4H12F6N10Si", "space_group": "P-1", "property": "effective masses", "method": {"name": "r²SCAN+rVV10 without spin–orbit coupling or phonons, as the bare bands' conductivity masses, averaged over each edge's carriers at 300 K", "program": "The DFT code and BoltzTraP2 26.3.1"}, "notes": ["A carrier's mass is the harmonic mean over directions.", "The distance to the next band is the least at one k-point, among the states within 0.1 eV of the edge.", "Coordinates of k are in the reciprocal axes of the conventional cell.", "The remaining notes are on the crystal's structure and ground state.", "In a crystal of molecules, the gap in r²SCAN+rVV10 was typically 35 to 45% narrower than by G₀W₀ in our tests."], "values": {"electron_mass_mₑ": 3.0, "electron_masses_by_direction_mₑ": {"at 19° from [101]": 1.6, "at 6° from [11−1]": 3.8, "at 13° from [011]": 11}, "electron_density_of_states_mass_mₑ": 3.6, "effective_density_of_conduction_states_at_300_K_per_cm3": 1.7e+20, "conduction_bottom_at": "zone-boundary point k = (−0.5, 0.5, 0.5)", "distance_to_the_next_conduction_band_eV": 0.35, "hole_mass_mₑ": 4.3, "hole_masses_by_direction_mₑ": {"at 10° from the normal to the bc plane": 2.1, "at 14° from [01−1]": 6.1, "at 15° from [011]": 14}, "hole_density_of_states_mass_mₑ": 4.9, "effective_density_of_valence_states_at_300_K_per_cm3": 2.8e+20, "valence_top_at": "zone-boundary point k = (−0.5, 0.5, 0.5)", "distance_to_the_next_valence_band_eV": 0.17}, "structure": {"cell": {"a": 6.086, "b": 7.372, "c": 7.385, "alpha": 97.72, "beta": 106.95, "gamma": 110.67}, "sites": [["Si", "1a", 0, 0, 0], ["C", "2i", 0.1478, 0.7795, 0.4989], ["C", "2i", 0.2475, 0.4075, 0.6925], ["N", "2i", 0.0925, 0.4675, 0.7529], ["N", "2i", 0.0977, 0.2478, 0.5351], ["N", "2i", 0.159, 0.6457, 0.3696], ["N", "2i", 0.342, 0.9335, 0.6418], ["N", "2i", 0.4966, 0.484, 0.768], ["H", "2i", 0.1344, 0.5935, 0.8552], ["H", "2i", 0.1538, 0.1735, 0.4431], ["H", "2i", 0.31, -0.008, 0.7591], ["H", "2i", 0.4038, 0.575, 0.2929], ["H", "2i", 0.408, 0.3828, 0.1273], ["H", "2i", 0.4839, 0.0652, 0.3278], ["F", "2i", 0.0381, 0.7865, 0.9452], ["F", "2i", 0.1607, 0.0368, 0.2425], ["F", "2i", 0.2743, 0.1317, 0.9721]], "relaxed_in": "r²SCAN+rVV10", "starting_structure": "a calculated one from the Materials Project"}, "ground_state": {"method": "r²SCAN+rVV10", "program": "dft", "energy_above_hull_meV_per_atom": 79, "magnetic_order": "none"}, "notes_on_the_results": {"on_the_method": {"known_error": "We have no test on crystals of molecules or on bands as narrow as its electrons' and holes', whose masses depend strongly on the functional, and whose real carriers often hop as small polarons."}}, "run_times": {"this_property": ["r²SCAN+rVV10 single point with band energies, 5 runs (33 atoms, 36 k-points): from 11 s (bands at 106 k-points) to 19 s (bands at 320 k-points) on 16 vCPUs (AMD EPYC), summing to 78 s.", "BoltzTraP2, band interpolation and Boltzmann transport (33 atoms, 4 bands, 376 irreducible k-points): 7 s on 4 vCPUs (Intel Xeon).", "Together these used 21 vCPU-minutes."]}}